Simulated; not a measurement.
{"formula": "Cu2HfTeSeS", "space_group": "C2/m", "property": "Bader charges", "method": {"name": "r²SCAN, with Bader's analysis of the density", "program": "our DFT code", "known_error": "In our tests on over 100 crystals, our DFT code's and VASP's mean charges of an element differed by 0.01 e in the median, and by about 0.3 e at most, in perchlorates, where our DFT code's match a calculation with all the electrons."}, "notes": ["Sites are numbered by element in the order of the structure's list, and are given only where an element's atoms differ by 0.05 e or more.", "A Bader charge is not an oxidation state: in a salt it's usually smaller, and in an alloy it also counts how the atoms share the space.", "Our own script averages the atoms' charges, and gives any maximum of the density on a bond between two like atoms of a non-metal or metalloid to those atoms.", "The values leave out spin–orbit coupling.", "The remaining notes are on the crystal's structure and ground state.", "r²SCAN puts Cu's and Ag's filled d levels too high, so such a compound's gap is typically 0.6 to 1.1 eV too narrow, and can close."], "values": {"mean_charges_e": {"Cu": 0.32, "Hf": 1.94, "Te": -0.76, "Se": -0.92, "S": -0.9}, "charges_of_unlike_sites_e": {"Cu1": 0.4, "Cu2": 0.25}, "mean_basin_volumes_Å3": {"Cu": 14.1, "Hf": 13.7, "Te": 32.7, "Se": 33.4, "S": 28.0}}, "structure": {"cell": {"a": 19.816, "b": 3.913, "c": 7.259, "beta": 102.79}, "sites": [["Cu", "4i", 0.0496, 0, 0.1552], ["Cu", "4i", 0.2893, 0, 0.5784], ["Hf", "4i", 0.3597, 0, 0.9642], ["Te", "4i", 0.252, 0, 0.2174], ["Se", "4i", 0.0745, 0, 0.8303], ["S", "4i", 0.4078, 0, 0.6891]], "relaxed_in": "r²SCAN", "starting_structure": "a calculated one from the Open Quantum Materials Database"}, "ground_state": {"method": "r²SCAN", "program": "our DFT code", "energy_above_hull_meV_per_atom": 70, "magnetic_order": "none"}, "run_times": {"this_property": ["Our DFT code, r²SCAN single point with Bader charges (12 atoms, 150 k-points): 2.0 min on 4 vCPUs (Intel Xeon)."]}}